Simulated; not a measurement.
{"series": "Knocking Si, kicked without its ligands, off Si₀.₅Ge₀.₅(100)-(2×1), with one H on each dimer atom, along the normal, after a modification (6 in the cell, or 4.9 per nm²)", "what_changes": "the modifier, and with it the site", "about": "These values are gathered from the members' own records, and the series may have further members that aren't given here. A pair of members is compared in the methods that have both. The methods disagree on it if two put it in opposite orders, each by more than any stated margin, and it's otherwise too close to tell if one is within that margin. Signs are counted likewise. A percentage is null where the mean size is within the margin. Agreement between methods doesn't show that they're right.", "quantities": [{"quantity": "the frozen removal energy, in eV", "methods_and_checks": ["In VASP, on few k-points. The energy to take the kicked atoms far away with every atom frozen, theirs and the slab's, as single points on the r²SCAN structure. The slab and the free atoms are each neutral, and each the lowest that a few starting spins led to. The other methods start from r²SCAN's electronic states, and only rVV10 has long-range dispersion. Nothing relaxes, so it's more than a desorption energy. It can't be measured."], "members": [{"member": "H replaced by F: Si from atom 70, with 4 bonds to F and Ge", "note": "Its own record lists doubts.", "r²SCAN": 17.71, "r²SCAN+rVV10": 17.84, "PBEsol": 17.64, "RPBE": 15.92, "HSE06": 17.84}, {"member": "added HCl: Si from atom 68, with 4 bonds to Cl and Ge", "r²SCAN": 12.39, "r²SCAN+rVV10": 12.52, "PBEsol": 12.45, "RPBE": 11.18, "HSE06": 12.65}], "agreement": {"margin": 0.1, "all methods": {"on_each_member's_sign": {"agree": 2, "disagree": 0}, "on_each_pair's_order": {"agree": 1, "disagree": 0}}, "r²SCAN+rVV10 against r²SCAN": {"on_each_member's_sign": {"agree": 2, "disagree": 0}, "on_each_pair's_order": {"agree": 1, "disagree": 0}, "mean_difference": 0.13, "mean_absolute_difference_as_percent_of_the_mean_size": 0.9, "mean_absolute_difference_in_changes_between_members_as_percent_of_their_mean_size": 0.0}, "PBEsol against r²SCAN": {"on_each_member's_sign": {"agree": 2, "disagree": 0}, "on_each_pair's_order": {"agree": 1, "disagree": 0}, "mean_difference": -0.005, "mean_absolute_difference_as_percent_of_the_mean_size": 0.4, "mean_absolute_difference_in_changes_between_members_as_percent_of_their_mean_size": 2.4}, "RPBE against r²SCAN": {"on_each_member's_sign": {"agree": 2, "disagree": 0}, "on_each_pair's_order": {"agree": 1, "disagree": 0}, "mean_difference": -1.5, "mean_absolute_difference_as_percent_of_the_mean_size": 10.0, "mean_absolute_difference_in_changes_between_members_as_percent_of_their_mean_size": 10.9}, "HSE06 against r²SCAN": {"on_each_member's_sign": {"agree": 2, "disagree": 0}, "on_each_pair's_order": {"agree": 1, "disagree": 0}, "mean_difference": 0.195, "mean_absolute_difference_as_percent_of_the_mean_size": 1.3, "mean_absolute_difference_in_changes_between_members_as_percent_of_their_mean_size": 2.4}}}]}